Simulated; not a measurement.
{"formula": "Cs2ZnSn", "space_group": "Cmcm", "property": "Mössbauer parameters", "of": {"nucleus": "119Sn"}, "method": {"name": "r²SCAN", "program": "dft", "known_error": "In our tests its isomer shifts missed 27 measured ones by 0.12 mm/s on average, and its splittings were typically a quarter off, and too large for tin(II)."}, "notes": ["The parameters are for atoms at rest. Velocities are for the γ ray of 23.87 keV. The splitting has the sign of eQVzz, for the excited level's tabulated quadrupole moment Q of −132 mb (Stone, IAEA, INDC(NDS)-0833, 2021).", "The isomer shift is against CaSnO₃ or SnO₂, from the density at the nucleus by a straight line that is fitted to the measured shifts of 27 sites. How well it ranks similar crystals hasn't been tested.", "Spin–orbit coupling is left out, which can move the gradients at and beside Sn. In our tests it moved some heavy elements' by next to nothing, and Bi's in Bi₂Se₃ by over half."], "values": {"sites": {"Sn": {"isomer_shift_mm_per_s": 2.0, "quadrupole_splitting_mm_per_s": -0.15, "Vzz_1e21_V_per_m2": 1.76, "asymmetry": 0.43, "Vzz_axis": "along b"}}}, "structure": {"cell": {"a": 12.083, "b": 8.257, "c": 7.077}, "sites": [["Cs", "8g", 0.1645, 0.3384, 0.25], ["Zn", "4a", 0, 0, 0], ["Sn", "4c", 0, 0.7727, 0.25]], "relaxed_in": "r²SCAN", "starting_structure": "a calculated one from the Open Quantum Materials Database"}, "ground_state": {"method": "r²SCAN", "program": "dft", "energy_above_hull_meV_per_atom": 0, "magnetic_order": "none"}, "notes_on_the_results": {"notes": ["By Löwdin's projections, Sn's valence shell holds 1.59 s and 3.56 p electrons, of which the p orbital along the axis of Vzz holds 1.18 electrons, and the two across it 1.19 each on average. These counts move charge from anions to cations, so they compare only between sites with like neighbours, and to about 0.03 electron. In our tests an imbalance of under 0.2 electron followed the gradient poorly. In a few test crystals an s electron was worth about +3.6 mm/s of shift, and a p electron −0.4.", "The remaining notes are on the crystal's structure and ground state.", "At its size, the gap in r²SCAN is typically 20 to 40% too narrow, by our tests, and can be under half the real one."]}, "run_times": {"this_property": ["r²SCAN single point with electric field gradients (8 atoms, 120 k-points): 33 s on 4 vCPUs (Intel Xeon).", "r²SCAN single point (8 atoms, 120 k-points): 41 s on 4 vCPUs (Intel Xeon).", "Together these used 4.9 vCPU-minutes."]}}